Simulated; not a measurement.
{"formula": "Cs2CO3", "space_group": "P6_3/mmc", "property": "effective masses", "method": {"name": "r²SCAN without spin–orbit coupling or phonons, as the bare bands' conductivity masses, averaged over each edge's carriers at 300 K", "program": "The DFT code and BoltzTraP2 26.3.1", "known_error": "We have no test on bands as narrow as its holes', whose masses depend strongly on the functional, and whose real carriers often hop as small polarons, while in our tests the electrons' masses of 12 semiconductors were 8% off HSE06's."}, "notes": ["A carrier's mass is the harmonic mean over directions.", "The distance to the next band is the least at one k-point, among the states within 0.1 eV of the edge.", "The remaining notes are on the crystal's structure and ground state.", "The gap in r²SCAN is typically 20 to 30% too narrow, by our tests."], "caution": "The crystal's structure or ground state is in some doubt; see the notes after the results.", "structure": {"cell": {"a": 6.298, "c": 7.525}, "sites": [["Cs", "2a", 0, 0, 0], ["Cs", "2c", "1/3", "2/3", 0.25], ["C", "2d", "1/3", "2/3", 0.75], ["O", "6h", 0.7852, 0.5704, 0.25]], "relaxed_in": "r²SCAN", "starting_structure": "a calculated one from the Materials Cloud three-dimensional crystals database, as copied in the data set Massive Atomic Diversity"}, "values": {"electron_mass_mₑ": 0.52, "electron_masses_by_direction_mₑ": {"in the ab plane": 0.63, "along c": 0.39}, "electron_density_of_states_mass_mₑ": 0.53, "effective_density_of_conduction_states_at_300_K_per_cm3": 9.7e+18, "conduction_bottom_at": "Γ", "distance_to_the_next_conduction_band_eV": 1.27, "hole_mass_mₑ": 12, "hole_masses_by_direction_mₑ": {"in the ab plane": 9.7, "along c": 24}, "hole_density_of_states_mass_mₑ": 12, "effective_density_of_valence_states_at_300_K_per_cm3": 9.8e+20, "valence_top_at": "Γ", "distance_to_the_next_valence_band_eV": 0.0}, "ground_state": {"method": "r²SCAN", "program": "dft", "energy_above_hull_meV_per_atom": 14, "magnetic_order": "none"}, "notes_on_the_results": {"notes": ["The remaining notes are on the crystal's structure and ground state.", "The crystal lies 14 meV per atom above another structure of this formula, one from the Materials Project in space group P2_1/c."]}, "run_times": {"this_property": ["r²SCAN single point with band energies, 3 runs (12 atoms, 48 k-points): from 11 s (bands at 32 k-points) to 12 s (bands at 49 k-points) on 4 vCPUs (Intel Xeon), summing to 34 s.", "r²SCAN single point with band energies, 2 runs (12 atoms, 48 k-points, bands at 320 k-points): 10 to 11 s each on 16 vCPUs (AMD EPYC).", "BoltzTraP2, band interpolation and Boltzmann transport (12 atoms, 3 bands, 100 irreducible k-points): 4 s on 4 vCPUs (AMD EPYC).", "Together these used 8.1 vCPU-minutes."]}}